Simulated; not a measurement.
{"formula": "La3SbP", "space_group": "Pnma", "property": "relaxed structure and formation energy", "method": {"name": "r²SCAN+rVV10", "program": "dft", "known_error": "On compounds with a large volume per atom in our tests, it missed measured formation enthalpies by 0.06 eV per atom and volumes by 1.7% on average. Its competing phases and elements may have used any of our builds. Put on one zero, their energies agreed within 0.13 meV per atom in nine of ten, but about one magnetic run in fifty ended in another state."}, "notes": ["A learned potential took the relaxation's first steps, and DFT finished it. No distortion of lower symmetry was looked for, except any that an order of spins or orbitals brings, so the crystal may be unstable against one.", "The values with spin–orbit coupling rest on a further run, with no atom moved and the spins started along c. All the others leave it out.", "The hull is built from a list of measured and predicted phases of these elements, in the same method. Most of those were relaxed by a learned potential and then loosely by DFT, which in a few left the potential's cell as it was.", "The states at the Fermi level are averaged over about 0.1 eV.", "A label such as La1 counts that element's sites, in the structure's order.", "Our list of phases has no other structure of this formula, so none was compared.", "r²SCAN+rVV10 can give a metal moments that are too large, or that the real one lacks, and can choose the wrong order."], "caution": "Some of these results are doubtful; see the notes after them.", "structure": {"cell": {"a": 8.823, "b": 4.417, "c": 15.713}, "sites": [["La", "4c", 0.0252, 0.25, 0.109], ["La", "4c", 0.1513, 0.25, 0.5167], ["La", "4c", 0.3088, 0.25, 0.7821], ["Sb", "4c", 0.4137, 0.25, 0.1771], ["P", "4c", 0.1759, 0.25, 0.9451]], "relaxed_in": "r²SCAN+rVV10", "before_relaxation": {"source": "a calculated one from the Alexandria database", "space_group": "Pnma", "cell": {"a": 8.848, "b": 4.421, "c": 15.767}, "sites": [["La", "4c", 0.0237, 0.25, 0.1088], ["La", "4c", 0.1533, 0.25, 0.5182], ["La", "4c", 0.312, 0.25, 0.7841], ["Sb", "4c", 0.4084, 0.25, 0.1783], ["P", "4c", 0.1753, 0.25, 0.9454]]}}, "values": {"formation_energy_eV_per_atom": -1.362, "energy_above_hull_meV_per_atom": 32, "cohesive_energy_eV_per_atom": 5.17, "band_gap_eV": 0.0, "states_at_fermi_level_per_eV_per_atom": 0.51, "unenhanced_sommerfeld_coefficient_mJ_per_K2_per_mol_of_atoms": 1.21, "density_g_per_cm3": 6.18, "volume_Å3_per_atom": 30.62, "magnetic_order": "ferromagnetic", "kind_of_order_is_decided_in_this_method": false, "net_moment_μB_per_formula_unit": 0.92, "formation_energy_with_spin_orbit_eV_per_atom": -1.364, "band_gap_with_spin_orbit_eV": 0.0, "states_at_fermi_level_with_spin_orbit_per_eV_per_atom": 0.51, "dimensions_of_bonding": 3, "is_polar": false, "nearest_neighbours_Å": {"La–P": 2.82, "La–Sb": 3.36}, "neighbours": {"La1": "3 P (1 at 2.90 and 2 at 2.96 Å), 2 Sb at 3.50 and 3.59 Å and 5 La (2 at 3.80, 1 at 3.85 and 2 at 3.89 Å)", "La2": "2 P at 2.91 Å (99° apart), 3 Sb (2 at 3.40 and 1 at 3.70 Å) and 5 La (2 at 3.50, 1 at 3.85 and 2 at 3.89 Å)", "La3": "1 P at 2.82 Å, 4 Sb (2 at 3.36 and 2 at 3.38 Å) and 2 La at 3.80 Å", "Sb": "9 La at 3.36 to 3.70 Å", "P": "6 La at 2.82 to 2.96 Å [PLa₆ octahedron, angles 82 to 99°]"}, "lowest_mixture_of_other_formulas": [{"formula": "La6SbP4", "space_group": "Cmcm", "share_of_atoms": 0.55, "formation_energy_eV_per_atom": -1.641, "structure_is_from": "Alexandria"}, {"formula": "La2Sb", "space_group": "I4/mmm", "share_of_atoms": 0.45, "formation_energy_eV_per_atom": -1.091, "structure_is_from": "the Materials Project"}], "energy_above_that_mixture_meV_per_atom": 32}, "notes_on_the_results": {"notes": ["Through its 3 P, La1 shares edges with 3 La, and corners with 9 La (La–P–La 84 to 177°). Through its 2 P, La2 shares an edge with 1 La, and corners with 8 La (La–P–La 84 to 173°). Through its 1 P, La3 shares corners with 5 La (La–P–La 89 to 177°). That count leaves out Sb.", "The formation energy is relative to double hcp La, rhombohedral Sb and black P (measured enthalpies usually start from red P or else from white P, which lies higher).", "The magnetic order is undecided, since a rougher run with opposed spins, which are slight within the atomic spheres, ended near or below parallel spins and wasn't followed up."]}, "run_times": {"relaxation_and_ground_state": ["The learned potential PET-MAD, first guess at the structure, which DFT may not use (20 atoms): 11 s on 4 vCPUs (Intel Xeon).", "r²SCAN+rVV10 single point (20 atoms, 16 k-points, spin-polarised): 50 s on 4 vCPUs (AMD EPYC).", "r²SCAN+rVV10 single point, 11 runs: from 10 s (20 atoms, 60 k-points, light settings) to 64 s (40 atoms, 32 k-points, spin-polarised, light settings) on 16 vCPUs (AMD EPYC), summing to 5.8 min.", "r²SCAN+rVV10 relaxation, 2 runs (20 atoms, 72 k-points): 55 s (9 steps) and 76 s (spin-polarised, 6 steps) on 16 vCPUs (AMD EPYC).", "r²SCAN+rVV10 single point with band energies (20 atoms, 144 k-points, bands at 102 k-points, spin-polarised): 2.2 min on 16 vCPUs (AMD EPYC).", "r²SCAN+rVV10 single point with density of states (20 atoms, 32 k-points, 256-point k-mesh for the density of states, spin-polarised): 57 s on 16 vCPUs (AMD EPYC).", "r²SCAN+rVV10+SOC single point with density of states (20 atoms, 32 k-points, 256-point k-mesh for the density of states): 4.2 min on 16 vCPUs (AMD EPYC).", "Together these used 4.2 vCPU-hours."]}}